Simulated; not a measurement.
{"subject": "A step of wet etching: the Al–O bond of AlCl₂(H₂O)–OAl(OH)₂(H₂O), attacked in water by H₂O₂, keeping its O–O bond, with 3 further water molecules", "context": "The cluster is a free molecule that stands for one site of Al₂O₃, with no lattice to hold it. A metal starts with at most four neighbours here, fewer than it has in many solids, and so may react far more easily than its film. Its levels include its uptake of water, which is taken to be fast, so they aren't like for like with a nonmetal's. It can take up only the case's own few waters, which it shares with any second metal, so it may still have too few. The etchant is met in peroxide baths. Clusters and etchants are crossed systematically, so this needn't be a workable etch, and one step's rate isn't a film's etch rate.", "cluster_smiles": "[OH][Al]([OH])(<-[OH2])[O:2][Al:1](<-[OH2])([Cl])[Cl]", "etchant_smiles": "[OH:3]O", "numbered_atoms": "1 is the centre, 2 leaves it, and 3 or an atom like it attacks. Protons on N, O, S and halogens are free to move, so the names are of the starting forms.", "total_charge": 0, "method": {"search": "A learned potential (OrbMol-v2), with a correction for the solvent that we fitted to DFT, searched at random for the complexes, intermediates and saddles, with protons passing directly or by way of the other molecules. It kept only paths on which the named etchant breaks the named bond, though a water may bind the centre too, and which leave the cluster's other bonds whole. So an attack by another of the molecules, on another bond or on a capping group may be faster. It also left out structures with a further bridge to a metal, which can be much lower. Most of that search ran on a quicker network that we taught to copy the potential, which then refined the lowest. A second search tried more of the waters on each metal, and other ways of sharing them and their protons, at the minima and saddles of the likelier paths, and a third did so again at those that then seemed to decide the barrier. DFT converged those that seemed clearly lower, and ωB97M-V chose among them. B3LYP-D4 binds each of a metal's ligands about 10 kJ/mol more weakly than ωB97M-V. That, and its liking for H₃O⁺, were then allowed for in choosing those forms, the paths and the side wells. All structures are closed shells, so no path by way of radicals, or of the solid's own electrons and holes, was searched.", "structures_and_vibrations": "B3LYP-D4 in PySCF, in a C-PCM continuum of water with SMD's radii (but at least 2 Å for metals), then converged the lowest candidates, followed each saddle downhill to both its ends by relaxations in short steps, and gave the vibrations, by differences of its forces. Its basis is def2-SVP on H to F, and def2-TZVP on heavier atoms without the main groups' f functions, with diffuse functions on N, chalcogens and halogens. Every structure, vibration and energy here is from DFT or beyond. ", "energies": "Final energies are single points by PySCF, in the def2-TZVPD basis with density fitting, in SMD's continuum of water at 25 °C, with SMD18's radii for Br and I and at least 2 Å for each metal. Elements past Kr have def2's scalar-relativistic core potentials, and there is no other relativity, no spin–orbit coupling and no counterpoise correction. The second continuum is C-PCM, with 1.2 times the van der Waals radii (1.32 Å for H, and at least 2.4 Å for metals) and no surface tensions. The values in a vacuum are on the same structures. There most ions with two or more negative charges don't bind their last electrons, which only the basis holds in. CCSD(T) is a composite estimate of its basis limit in a vacuum, with ωB97M-V's solvation energy added: Hartree–Fock in quadruple zeta, MP2's correlation extrapolated from triple and quadruple zeta (both by PySCF), and Psi4's DLPNO-CCSD(T) less its local MP2 in triple zeta, with its normal cut-offs, but for a tight one on pairs and looser ones on triples. The bases are jun-cc-pV(n+d)Z for H, B to F and Al to Cl, cc-pwCVnZ for the d block, and aug-cc-pwCVnZ less its highest diffuse shell for the heavier p block, with core potentials from Cu on. The d block's outer cores and the heavier p block's d shells are correlated, and other cores are frozen. On 14 small reactions of ours, the local approximation was 0.014 eV (0.6% of their mean size) from canonical CCSD(T) on average, and at most 0.04 eV (3%), and bound every complex a little too weakly.", "charges_and_bond_orders": "Charges, Wiberg's bond orders (both in intrinsic atomic orbitals) and frontier levels are ωB97M-V's in SMD. Atoms are numbered by their lines in that point's own structure, and angles are in degrees.", "free_energies": "A free energy adds to each method's energy the zero-point and thermal terms of a rigid rotor and harmonic oscillator, with Grimme's free-rotor entropy for soft modes, at 1 mol/L. Each state is the lowest arrangement that was found for it, with no symmetry number or entropy of conformers, so values are for one bond. Changes of conformer and of hydrogen bonds, the moves of protons away from an intermediate's centre or within the reactants' and products' complexes, and a metal's uptake of water are all taken to be fast.", "barriers_and_rates": "The barrier is the largest rise in free energy along the path, from the separate reactants, their complex, or any intermediate that is reached before that rise's top. B3LYP-D4, with estimated thermal terms, judges which minima off the path are so reached. But where such a minimum seemed deep enough to raise the barrier, and its way in lay within about 30 kJ/mol of that top, ωB97M-V at 25 °C settles it for all methods. Every method's barrier is along the path that is lowest by ωB97M-V, which needn't be its own lowest. Rates are Eyring's, with no tunnelling or recrossing. The continuum is that of pure water at 25 °C at every temperature, which is a rough stand-in for a hot or concentrated bath, and its own entropy is counted in the energy. Bringing molecules together costs a gas's entropy here, so a barrier from the separate reactants probably grows too fast with temperature, by roughly 15 kJ/mol in 100 K, and these rates give no reliable activation energy."}, "known_errors": "These calculations missed their check against measurements, in every method. On 31 measured rates of molecules in water, ωB97M-V's barriers are 13 kJ/mol (17%) off on average, which is over a hundredfold in rate. It orders 49 of 53 clearly different pairs of molecules' rates rightly, but its differences are about as far off as the measured ones are large. Against 19 etch rates of Si, Ge and their compounds, each taken as one site's barrier, it's 27 kJ/mol (30%) off, and orders only 16 of 21 clear pairs rightly, so it doesn't predict selectivities. Its 22 activation energies are 30 kJ/mol (51%) too low on average. No molecule tested an oxidation, fluoride's attack on Si, or any bond of Si or Ge but Si–O, and nothing tested HfO₂, ZrO₂, a low-k film or any III–V compound but AlN. For metals, ωB97M-V's barriers are 15 kJ/mol (29%) too low on average for eight exchanges on dissolved Al and Ga. Against nine etch rates of metals' oxides they are 44 (54%) too low, and order only 8 of 14 clear pairs rightly. In our own tests, three new searches in place of the one, with an earlier and less thorough way of following them up, moved 102 barriers by 4 kJ/mol (6%) on average, 13 of them by over 10, and by at most 26. Converging and vibrating the structures again in a triple-zeta basis on every atom moved 21 smaller cases' barriers by 1.2 kJ/mol (1.4%) on average, and by at most 4. The forces leave out the grid's response. Adding it, on a finer grid, moved 34 structures' free energies by 0.3 kJ/mol on average (0.4% of a typical barrier), and by at most 3.", "separate_reactants": {"about": "The zero of every level is the cluster alone at 1 mol/L, and the etchant together with its waters at 1 mol/L, each in the continuum. The cluster's form has OH(Al) and OH(Al)(Al) in place of the named form's O(Al)(Al) and OH₂(Al), since none was found that is clearly lower by ωB97M-V. Its metal has taken up no more water there, so the other levels include any that it then binds.", "cluster": {"centre": "Al6", "centre's_charge": 1.28, "centre's_neighbours": [{"atoms": "Al6–O5", "group": "OH(Al), which leaves", "length_ang": 1.819, "bond_order": 0.43, "charge": -0.89, "hydrogen_bonds_accepted": 0}, {"atoms": "Al6–O7", "group": "OH", "length_ang": 1.75, "bond_order": 0.56, "charge": -0.91, "hydrogen_bonds_accepted": 1, "angle_from_the_leaving_atom": 100}, {"atoms": "Al6–Cl8", "group": "Cl", "length_ang": 2.155, "bond_order": 0.81, "charge": -0.46, "hydrogen_bonds_accepted": 0, "angle_from_the_leaving_atom": 110}, {"atoms": "Al6–Cl9", "group": "Cl", "length_ang": 2.153, "bond_order": 0.81, "charge": -0.46, "hydrogen_bonds_accepted": 0, "angle_from_the_leaving_atom": 108}], "highest_filled_eV": -10.762, "lowest_empty_eV": 0.358, "imaginary_modes_counted_as_real_per_cm": ["12i"]}, "etchant_with_its_waters": {"molecules": "H₂O₂ + 3 H₂O", "highest_filled_eV": -10.452}}, "mechanism": "binding first: the metal takes a new group, beside its waters or in place of one, and the bond breaks afterwards", "lowest_path_found": [{"point": "the reactants' complex", "molecules": "Al₂H₁₀O₇Cl₂ + H₂O₂ + H₂O", "free_energy_at_25_C_kJ_per_mol": {"ωB97M-V": -30.7, "PBE0-D3(BJ)": -24.5, "r²SCAN-D4": -36.4, "LC-ωPBE-D3(BJ)": -26.5, "ωB97M-V in C-PCM": -47.6}, "energy_without_thermal_terms_by_ωB97M-V_kJ_per_mol": -113.5, "centre": "Al6", "centre's_charge": 1.21, "centre's_neighbours": [{"atoms": "Al6–O5", "group": "OH(Al), which leaves", "length_ang": 1.894, "bond_order": 0.37, "charge": -0.89, "hydrogen_bonds_accepted": 0}, {"atoms": "Al6–O7", "group": "OH₂", "length_ang": 1.935, "bond_order": 0.36, "charge": -0.72, "hydrogen_bonds_accepted": 0, "angle_from_the_leaving_atom": 87}, {"atoms": "Al6–Cl8", "group": "Cl", "length_ang": 2.293, "bond_order": 0.65, "charge": -0.56, "hydrogen_bonds_accepted": 0, "angle_from_the_leaving_atom": 174}, {"atoms": "Al6–Cl9", "group": "Cl", "length_ang": 2.313, "bond_order": 0.62, "charge": -0.56, "hydrogen_bonds_accepted": 0, "angle_from_the_leaving_atom": 90}, {"atoms": "Al6–O12", "group": "OH₂", "length_ang": 1.957, "bond_order": 0.35, "charge": -0.71, "hydrogen_bonds_accepted": 0, "angle_from_the_leaving_atom": 91}, {"atoms": "Al6–O14", "group": "OH₂", "length_ang": 1.965, "bond_order": 0.33, "charge": -0.71, "hydrogen_bonds_accepted": 1, "angle_from_the_leaving_atom": 86}]}, {"point": "saddle 1", "what": "Between the two ends of its descents, Al6–O10 forms and H21 moves from O10 to O1.", "unstable_mode_per_cm": "108i", "that_mode_mostly_changes": ["Al6–O10"], "free_energy_at_25_C_kJ_per_mol": {"ωB97M-V": 8.8, "PBE0-D3(BJ)": 22.3, "r²SCAN-D4": 3.4, "LC-ωPBE-D3(BJ)": 16.7, "ωB97M-V in C-PCM": -4.8}, "energy_without_thermal_terms_by_ωB97M-V_kJ_per_mol": -74.8, "centre": "Al6", "centre's_charge": 1.22, "centre's_neighbours": [{"atoms": "Al6–O5", "group": "OH(Al), which leaves", "length_ang": 1.793, "bond_order": 0.47, "charge": -0.88, "hydrogen_bonds_accepted": 0}, {"atoms": "Al6–O7", "group": "OH", "length_ang": 1.749, "bond_order": 0.6, "charge": -0.93, "hydrogen_bonds_accepted": 1, "angle_from_the_leaving_atom": 118}, {"atoms": "Al6–Cl8", "group": "Cl", "length_ang": 2.216, "bond_order": 0.72, "charge": -0.52, "hydrogen_bonds_accepted": 0, "angle_from_the_leaving_atom": 100}, {"atoms": "Al6–Cl9", "group": "Cl", "length_ang": 2.197, "bond_order": 0.74, "charge": -0.47, "hydrogen_bonds_accepted": 1, "angle_from_the_leaving_atom": 111}, {"atoms": "Al6–O10", "group": "OH(O)", "length_ang": 2.587, "bond_order": 0.13, "charge": -0.42, "hydrogen_bonds_accepted": 0, "angle_from_the_leaving_atom": 80}], "other_changing_bonds": [{"atoms": "O1–H21", "length_ang": 1.451, "bond_order": 0.22}, {"atoms": "O10–H21", "length_ang": 1.048, "bond_order": 0.61}]}, {"point": "intermediate 1", "what": "an intermediate with the bond whole, and a new group other than water on the metal", "molecules": "Al₂H₁₂O₉Cl₂ + H₂O", "free_energy_at_25_C_kJ_per_mol": {"ωB97M-V": -25.1, "PBE0-D3(BJ)": -13.9, "r²SCAN-D4": -33.3, "LC-ωPBE-D3(BJ)": -19.2, "ωB97M-V in C-PCM": -39.5}, "energy_without_thermal_terms_by_ωB97M-V_kJ_per_mol": -105.8, "centre": "Al6", "centre's_charge": 1.21, "centre's_neighbours": [{"atoms": "Al6–O5", "group": "OH(Al), which leaves", "length_ang": 1.9, "bond_order": 0.38, "charge": -0.89, "hydrogen_bonds_accepted": 0}, {"atoms": "Al6–O7", "group": "OH", "length_ang": 1.783, "bond_order": 0.55, "charge": -0.92, "hydrogen_bonds_accepted": 1, "angle_from_the_leaving_atom": 89}, {"atoms": "Al6–Cl8", "group": "Cl", "length_ang": 2.223, "bond_order": 0.72, "charge": -0.51, "hydrogen_bonds_accepted": 0, "angle_from_the_leaving_atom": 91}, {"atoms": "Al6–Cl9", "group": "Cl", "length_ang": 2.38, "bond_order": 0.56, "charge": -0.54, "hydrogen_bonds_accepted": 1, "angle_from_the_leaving_atom": 175}, {"atoms": "Al6–O10", "group": "O(O)", "length_ang": 1.852, "bond_order": 0.46, "charge": -0.53, "hydrogen_bonds_accepted": 2, "angle_from_the_leaving_atom": 84}]}, {"point": "saddle 2", "what": "Between the two ends of its descents, Al6–O5 breaks.", "unstable_mode_per_cm": "94i", "that_mode_mostly_changes": ["O5–Al6"], "free_energy_at_25_C_kJ_per_mol": {"ωB97M-V": 22.3, "PBE0-D3(BJ)": 35.1, "r²SCAN-D4": 14.5, "LC-ωPBE-D3(BJ)": 30.7, "ωB97M-V in C-PCM": 8.1}, "energy_without_thermal_terms_by_ωB97M-V_kJ_per_mol": -58.5, "centre": "Al6", "centre's_charge": 1.21, "centre's_neighbours": [{"atoms": "Al6–O5", "group": "OH(Al), which leaves", "length_ang": 2.649, "bond_order": 0.13, "charge": -0.88, "hydrogen_bonds_accepted": 1}, {"atoms": "Al6–O7", "group": "OH", "length_ang": 1.76, "bond_order": 0.56, "charge": -0.91, "hydrogen_bonds_accepted": 1, "angle_from_the_leaving_atom": 79}, {"atoms": "Al6–Cl8", "group": "Cl", "length_ang": 2.22, "bond_order": 0.72, "charge": -0.51, "hydrogen_bonds_accepted": 0, "angle_from_the_leaving_atom": 170}, {"atoms": "Al6–Cl9", "group": "Cl", "length_ang": 2.173, "bond_order": 0.77, "charge": -0.48, "hydrogen_bonds_accepted": 0, "angle_from_the_leaving_atom": 84}, {"atoms": "Al6–O11", "group": "O(O)", "length_ang": 1.814, "bond_order": 0.49, "charge": -0.58, "hydrogen_bonds_accepted": 1, "angle_from_the_leaving_atom": 72}]}, {"point": "the products' complex", "molecules": "AlH₈O₅Cl₂⁺ + AlH₄O₄⁻ + H₂O", "free_energy_at_25_C_kJ_per_mol": {"ωB97M-V": -2.3, "PBE0-D3(BJ)": 4.1, "r²SCAN-D4": -13.2, "LC-ωPBE-D3(BJ)": 2.9, "ωB97M-V in C-PCM": -16.8}, "energy_without_thermal_terms_by_ωB97M-V_kJ_per_mol": -79.8, "centre": "Al6", "centre's_charge": 1.2, "centre's_neighbours": [{"atoms": "Al6–O5", "group": "OH(Al), which leaves", "length_ang": 3.906, "bond_order": 0, "charge": -0.92, "hydrogen_bonds_accepted": 1}, {"atoms": "Al6–O7", "group": "OH₂", "length_ang": 1.932, "bond_order": 0.36, "charge": -0.72, "hydrogen_bonds_accepted": 0}, {"atoms": "Al6–Cl8", "group": "Cl", "length_ang": 2.303, "bond_order": 0.62, "charge": -0.55, "hydrogen_bonds_accepted": 1}, {"atoms": "Al6–Cl9", "group": "Cl", "length_ang": 2.284, "bond_order": 0.65, "charge": -0.55, "hydrogen_bonds_accepted": 0}, {"atoms": "Al6–O10", "group": "OH(O)", "length_ang": 2.006, "bond_order": 0.33, "charge": -0.4, "hydrogen_bonds_accepted": 0}, {"atoms": "Al6–O12", "group": "OH₂", "length_ang": 1.949, "bond_order": 0.35, "charge": -0.72, "hydrogen_bonds_accepted": 0}, {"atoms": "Al6–O14", "group": "OH₂", "length_ang": 1.911, "bond_order": 0.38, "charge": -0.73, "hydrogen_bonds_accepted": 0}]}], "barrier": {"at_25_C_kJ_per_mol": {"ωB97M-V": 53.0, "PBE0-D3(BJ)": 59.5, "r²SCAN-D4": 50.9, "LC-ωPBE-D3(BJ)": 57.2, "ωB97M-V in C-PCM": 55.6}, "range_over_the_methods_kJ_per_mol": 8.6, "that_range_as_percent_of_ωB97M-V's_barrier": 16, "by_ωB97M-V_it_runs": "from the reactants' complex to saddle 2", "its_parts_by_ωB97M-V_kJ_per_mol": {"energy_in_a_vacuum": 106.9, "the_continuum": -51.9, "zero_point_energy": -2.3, "thermal_enthalpy": -0.3, "minus_T_times_entropy": 0.5}, "the_same_rise_by_the_structures'_B3LYP-D4_kJ_per_mol": 57.9}, "rates": [{"celsius": 25, "barrier_by_ωB97M-V_kJ_per_mol": 53.0, "log10_of_the_rate_per_second_with_1_mol_per_L_of_etchant": {"ωB97M-V": 3.5, "PBE0-D3(BJ)": 2.4, "r²SCAN-D4": 3.9, "LC-ωPBE-D3(BJ)": 2.8, "ωB97M-V in C-PCM": 3.0}}, {"celsius": 80, "barrier_by_ωB97M-V_kJ_per_mol": 53.1, "log10_of_the_rate_per_second_with_1_mol_per_L_of_etchant": {"ωB97M-V": 5.0, "PBE0-D3(BJ)": 4.0, "r²SCAN-D4": 5.3, "LC-ωPBE-D3(BJ)": 4.4, "ωB97M-V in C-PCM": 4.6}}], "another_path": {"mechanism": "binding first: the metal takes a new group, beside its waters or in place of one, and the bond breaks afterwards", "points": ["the reactants' complex", {"point": "saddle 3", "what": "Between the two ends of its descents, Al6–O10 forms.", "unstable_mode_per_cm": "86i", "that_mode_mostly_changes": ["Al6–O10"], "free_energy_at_25_C_kJ_per_mol": {"ωB97M-V": 12.8, "PBE0-D3(BJ)": 10.0, "r²SCAN-D4": 4.5, "LC-ωPBE-D3(BJ)": 14.2, "ωB97M-V in C-PCM": 3.1}, "energy_without_thermal_terms_by_ωB97M-V_kJ_per_mol": -56.2, "centre": "Al6", "centre's_charge": 1.23, "centre's_neighbours": [{"atoms": "Al6–O5", "group": "OH(Al), which leaves", "length_ang": 1.802, "bond_order": 0.46, "charge": -0.92, "hydrogen_bonds_accepted": 0}, {"atoms": "Al6–O7", "group": "OH", "length_ang": 1.761, "bond_order": 0.56, "charge": -0.9, "hydrogen_bonds_accepted": 2, "angle_from_the_leaving_atom": 118}, {"atoms": "Al6–Cl8", "group": "Cl", "length_ang": 2.168, "bond_order": 0.8, "charge": -0.47, "hydrogen_bonds_accepted": 0, "angle_from_the_leaving_atom": 113}, {"atoms": "Al6–Cl9", "group": "Cl", "length_ang": 2.246, "bond_order": 0.68, "charge": -0.49, "hydrogen_bonds_accepted": 1, "angle_from_the_leaving_atom": 99}, {"atoms": "Al6–O10", "group": "OH(O)", "length_ang": 2.54, "bond_order": 0.15, "charge": -0.4, "hydrogen_bonds_accepted": 0, "angle_from_the_leaving_atom": 78}]}, {"point": "intermediate 2", "what": "an intermediate with the bond whole, and a new group other than water on the metal", "molecules": "Al₂H₁₀O₈Cl₂ + 2 H₂O", "free_energy_at_25_C_kJ_per_mol": {"ωB97M-V": -19.6, "PBE0-D3(BJ)": -15.5, "r²SCAN-D4": -28.0, "LC-ωPBE-D3(BJ)": -16.4, "ωB97M-V in C-PCM": -43.8}, "energy_without_thermal_terms_by_ωB97M-V_kJ_per_mol": -96.4, "centre": "Al6", "centre's_charge": 1.19, "centre's_neighbours": [{"atoms": "Al6–O5", "group": "OH(Al), which leaves", "length_ang": 1.889, "bond_order": 0.38, "charge": -0.89, "hydrogen_bonds_accepted": 0}, {"atoms": "Al6–O7", "group": "OH₂", "length_ang": 1.919, "bond_order": 0.37, "charge": -0.72, "hydrogen_bonds_accepted": 0, "angle_from_the_leaving_atom": 89}, {"atoms": "Al6–Cl8", "group": "Cl", "length_ang": 2.3, "bond_order": 0.63, "charge": -0.55, "hydrogen_bonds_accepted": 0, "angle_from_the_leaving_atom": 88}, {"atoms": "Al6–Cl9", "group": "Cl", "length_ang": 2.274, "bond_order": 0.66, "charge": -0.55, "hydrogen_bonds_accepted": 0, "angle_from_the_leaving_atom": 176}, {"atoms": "Al6–O11", "group": "OH(O)", "length_ang": 2.036, "bond_order": 0.31, "charge": -0.38, "hydrogen_bonds_accepted": 0, "angle_from_the_leaving_atom": 88}, {"atoms": "Al6–O12", "group": "OH₂", "length_ang": 1.95, "bond_order": 0.34, "charge": -0.72, "hydrogen_bonds_accepted": 1, "angle_from_the_leaving_atom": 88}]}, {"point": "saddle 4", "what": "Between the two ends of its descents, Al6–O5 breaks and H18 moves from O11 to O4.", "unstable_mode_per_cm": "72i", "that_mode_mostly_changes": ["O5–Al6"], "free_energy_at_25_C_kJ_per_mol": {"ωB97M-V": 30.0, "PBE0-D3(BJ)": 28.6, "r²SCAN-D4": 15.7, "LC-ωPBE-D3(BJ)": 32.1, "ωB97M-V in C-PCM": 18.0}, "energy_without_thermal_terms_by_ωB97M-V_kJ_per_mol": -41.5, "centre": "Al6", "centre's_charge": 1.2, "centre's_neighbours": [{"atoms": "Al6–O5", "group": "OH(Al), which leaves", "length_ang": 2.896, "bond_order": 0.09, "charge": -0.91, "hydrogen_bonds_accepted": 1}, {"atoms": "Al6–O7", "group": "OH₂", "length_ang": 1.889, "bond_order": 0.39, "charge": -0.72, "hydrogen_bonds_accepted": 0, "angle_from_the_leaving_atom": 79}, {"atoms": "Al6–Cl8", "group": "Cl", "length_ang": 2.208, "bond_order": 0.74, "charge": -0.51, "hydrogen_bonds_accepted": 0, "angle_from_the_leaving_atom": 177}, {"atoms": "Al6–Cl9", "group": "Cl", "length_ang": 2.29, "bond_order": 0.63, "charge": -0.51, "hydrogen_bonds_accepted": 1, "angle_from_the_leaving_atom": 75}, {"atoms": "Al6–O11", "group": "O(O)", "length_ang": 1.863, "bond_order": 0.45, "charge": -0.52, "hydrogen_bonds_accepted": 1, "angle_from_the_leaving_atom": 82}, {"atoms": "Al6–O14", "group": "OH₂", "length_ang": 1.897, "bond_order": 0.39, "charge": -0.73, "hydrogen_bonds_accepted": 0, "angle_from_the_leaving_atom": 80}], "other_changing_bonds": [{"atoms": "O4–H18", "length_ang": 1.056, "bond_order": 0.59}, {"atoms": "O11–H18", "length_ang": 1.426, "bond_order": 0.23}]}, "the products' complex"], "barrier_at_25_C_kJ_per_mol": {"ωB97M-V": 60.7, "PBE0-D3(BJ)": 53.1, "r²SCAN-D4": 52.1, "LC-ωPBE-D3(BJ)": 58.6, "ωB97M-V in C-PCM": 65.6}}, "net_reaction": {"about": "That bond's reaction with the neutral reagent, between separate molecules in the continuum with no explicit water, each at 1 mol/L but for water, which is pure. The form of [OH][Al]([OH])(<-[OH2])[O][Al](<-[OH2])([Cl])[Cl] that is used has OH(Al) and OH(Al)(Al) in place of the named form's O(Al)(Al) and OH₂(Al), since none was found that is clearly lower by ωB97M-V. Against eight measured equilibria, ωB97M-V's net reactions are 28 kJ/mol (109%) too favourable for the four in which HF replaces a borate's OH, and 6 (47%) off on average for the rest.", "smiles": "OO + [OH][Al]([OH])(<-[OH2])[O][Al](<-[OH2])([Cl])[Cl] >> O[O][Al](<-[OH2])([Cl])[Cl] + [OH][Al]([OH])([OH])<-[OH2]", "free_energy_at_25_C_kJ_per_mol": {"ωB97M-V": 56.7, "PBE0-D3(BJ)": 65.0, "r²SCAN-D4": 60.6, "LC-ωPBE-D3(BJ)": 63.2, "CCSD(T)": 54.4, "ωB97M-V in C-PCM": 67.3}, "energy_without_thermal_terms_by_ωB97M-V_kJ_per_mol": 72.0}, "starts_in_the_search": 10998, "series": ["MCl₂(H₂O)–OM(OH)₂(H₂O), in which what changes is the element M", "AlCl₂(H₂O)–OAl(OH)₂(H₂O) with each etchant"], "structures_ang": {"the separate cluster": ["O -2.290 -1.259 1.326", "Al -0.716 -0.586 1.120", "O -0.046 -0.225 2.669", "O 0.404 -1.656 0.121", "O -0.722 0.831 -0.040", "Al 0.448 1.395 -1.314", "O 1.242 -0.122 -1.676", "Cl 1.769 2.876 -0.476", "Cl -0.681 2.215 -2.953", "H -2.800 -1.521 0.548", "H 0.825 0.193 2.715", "H 0.880 -1.161 -0.658", "H 1.033 -2.251 0.562", "H 2.134 -0.154 -2.049", "H -1.479 1.426 0.107"], "the reactants' complex": ["O 1.802 1.155 2.207", "Al 0.601 1.324 0.946", "O 0.599 2.770 -0.050", "O -1.002 0.986 1.610", "O 0.819 0.014 -0.282", "Al -0.224 -1.399 -0.994", "O -0.078 -2.259 0.733", "Cl -1.638 -3.072 -1.671", "Cl 1.696 -2.368 -1.845", "O -0.810 2.173 -2.187", "O -2.150 2.131 -1.659", "O -0.443 -0.416 -2.672", "O 1.821 -1.569 2.401", "O -1.788 -0.390 -0.364", "H -1.621 0.108 0.523", "H 0.425 3.633 0.350", "H -1.049 0.552 2.474", "H -0.258 2.473 -1.392", "H 1.714 -0.043 -0.655", "H 0.661 -2.004 1.378", "H -2.183 1.242 -1.235", "H -0.213 -3.217 0.786", "H -0.480 0.581 -2.575", "H 0.215 -0.617 -3.356", "H 1.620 -1.831 3.312", "H 1.882 -0.577 2.417", "H 2.684 1.529 2.076", "H -2.602 -0.912 -0.276"], "saddle 1": ["O -0.876 0.965 -0.730", "Al 0.893 0.835 -0.314", "O 0.548 1.691 1.413", "O 1.180 2.666 -1.132", "O 0.607 -0.938 0.406", "Al -0.670 -2.056 0.981", "O -2.208 -1.370 1.453", "Cl 0.161 -2.620 2.957", "Cl -0.611 -3.955 -0.123", "O -1.717 -1.315 -1.265", "O -0.895 -1.726 -2.381", "O -1.734 1.055 2.548", "O 2.640 0.778 0.126", "O 1.209 0.037 -2.137", "H -1.178 1.684 -1.298", "H -0.313 1.454 1.884", "H 2.112 2.918 -1.240", "H 0.739 2.886 -1.970", "H -2.871 -1.235 0.761", "H 1.490 -1.209 0.704", "H -1.427 -0.319 -1.120", "H -0.584 -2.601 -2.065", "H -1.678 0.943 3.509", "H -1.957 0.154 2.189", "H 1.263 1.611 2.063", "H 3.284 0.699 -0.589", "H 0.524 -0.646 -2.348", "H 2.069 -0.387 -2.283"], "intermediate 1": ["O -0.558 0.979 1.349", "Al -1.213 -0.690 0.537", "O -1.749 -2.403 -0.326", "O -2.246 0.297 -0.781", "O 0.202 -0.632 -0.698", "Al 1.088 0.744 -1.663", "O -0.483 1.248 -2.338", "Cl 2.363 -0.749 -2.706", "Cl 2.173 2.596 -2.692", "O 1.648 1.299 0.013", "O 2.414 2.498 0.260", "O 0.003 -1.684 1.705", "O -2.614 -0.846 1.638", "O 2.427 -0.685 1.692", "H -1.161 1.737 1.321", "H -2.633 -2.729 -0.087", "H -2.891 0.935 -0.439", "H -1.649 0.776 -1.464", "H -0.521 2.096 -2.798", "H 0.715 -1.451 -0.724", "H 0.308 1.269 0.925", "H 2.538 2.852 -0.654", "H 0.958 -1.357 1.750", "H -0.300 -1.831 2.614", "H -2.469 -0.577 2.554", "H -1.678 -2.472 -1.292", "H 3.074 -1.265 1.263", "H 2.254 0.043 1.042"], "saddle 2": ["O 1.950 -0.126 -2.215", "Al 1.054 0.247 -0.702", "O 0.418 0.672 1.131", "O 0.249 1.903 -1.348", "O -0.536 -0.631 -0.977", "Al -2.862 0.224 -0.040", "O -2.217 1.693 -0.763", "Cl -4.615 1.009 1.074", "Cl -3.684 -1.205 -1.456", "O -1.457 -1.842 1.036", "O -1.949 -0.506 1.346", "O 0.891 -2.191 2.372", "O 2.587 1.441 -0.100", "O 1.989 -1.236 0.173", "H 1.614 0.314 -3.006", "H 0.400 1.609 1.379", "H -0.751 1.911 -1.134", "H 0.625 2.742 -1.039", "H -2.741 2.500 -0.662", "H 2.933 1.330 0.801", "H -0.982 -1.634 0.163", "H -0.627 -1.032 -1.850", "H -0.036 -2.130 2.030", "H 1.046 -3.135 2.531", "H -0.490 0.305 1.345", "H 3.353 1.375 -0.694", "H 2.219 -1.972 -0.415", "H 1.619 -1.636 1.019"], "the products' complex": ["O -0.643 -1.909 0.815", "Al 0.658 -2.714 -0.116", "O 0.350 -2.186 -1.798", "O 0.804 -4.424 0.157", "O 2.179 -1.857 0.181", "Al 0.344 1.518 -0.529", "O -1.425 2.267 -0.326", "Cl 1.304 3.212 0.702", "Cl 0.718 2.495 -2.560", "O -0.656 0.057 -1.473", "O -1.941 -0.320 -0.939", "O 0.086 0.560 1.149", "O -1.661 3.589 1.944", "O 1.954 0.511 -0.746", "H -1.049 -2.356 1.571", "H -0.189 -0.876 -1.710", "H 0.784 0.673 1.812", "H 0.005 -4.966 0.180", "H -1.686 -0.953 -0.207", "H -1.610 2.773 0.522", "H -2.101 4.452 1.885", "H 2.534 -1.847 1.081", "H -0.171 -0.420 1.133", "H -2.099 1.558 -0.390", "H -0.229 -2.732 -2.348", "H -0.708 3.794 1.982", "H 2.375 0.538 -1.619", "H 2.073 -0.437 -0.354"], "saddle 3": ["O 1.515 2.597 -1.016", "Al 0.428 1.642 -0.073", "O 1.284 0.880 1.346", "O -1.069 2.308 0.525", "O -0.079 0.280 -1.140", "Al -0.943 -1.274 -0.850", "O -1.436 -1.648 0.799", "Cl -2.277 -1.829 -2.467", "Cl 0.765 -2.704 -1.144", "O -2.730 0.446 -0.305", "O -3.510 -0.043 0.804", "O 2.932 -0.979 0.570", "O 0.948 0.405 -3.536", "O -0.441 -0.238 2.885", "H 1.898 3.397 -0.634", "H 1.973 0.176 1.108", "H -1.127 2.695 1.409", "H -2.214 1.211 0.095", "H 0.337 0.326 -2.063", "H -1.365 -2.574 1.071", "H -2.926 -0.796 1.083", "H 0.659 0.455 2.036", "H 3.307 -1.526 1.278", "H 2.340 -1.579 0.071", "H 0.732 -0.394 -4.042", "H 1.918 0.426 -3.509", "H -0.842 -0.797 2.167", "H -0.080 -0.864 3.532"], "intermediate 2": ["O -1.147 1.815 0.804", "Al -0.016 0.722 1.609", "O -0.720 -0.257 2.879", "O 1.484 1.552 1.978", "O 0.315 -0.489 0.310", "Al -0.130 -0.849 -1.490", "O -1.705 -1.758 -0.874", "Cl 1.273 -2.668 -1.383", "Cl -0.753 -1.167 -3.654", "O 1.231 1.490 -2.750", "O 1.483 0.261 -2.047", "O -1.069 0.860 -1.520", "O -2.096 -2.226 1.653", "O 3.028 1.055 -0.178", "H -0.997 2.769 0.869", "H -1.088 0.155 3.672", "H -1.721 -3.073 1.940", "H 1.942 1.348 2.806", "H -1.832 -1.974 0.112", "H 0.888 -1.213 0.609", "H 0.323 1.706 -2.433", "H -2.089 -2.474 -1.403", "H -1.194 1.340 -0.610", "H -1.907 0.887 -2.008", "H -1.609 -1.530 2.175", "H 2.096 0.565 -1.270", "H 3.497 1.863 -0.438", "H 2.511 1.290 0.643"], "saddle 4": ["O -1.007 -0.740 3.580", "Al -0.304 -0.708 1.989", "O -0.085 -2.332 1.372", "O 1.302 0.188 2.079", "O -1.123 0.190 0.723", "Al 0.461 1.539 -1.291", "O 1.156 -0.213 -1.414", "Cl 1.561 2.608 -2.879", "Cl -0.886 3.174 -0.420", "O 1.942 2.989 0.651", "O 1.659 1.677 0.129", "O -2.331 -0.961 -1.329", "O -0.026 -2.491 -1.241", "O -0.958 0.902 -2.376", "H -1.027 0.076 4.096", "H -2.019 -0.605 -0.450", "H 2.115 -0.223 2.411", "H 1.515 0.820 1.260", "H 0.653 -1.102 -1.409", "H 0.463 -3.247 -1.599", "H 1.052 3.404 0.678", "H -1.504 1.053 0.939", "H -1.734 -1.725 -1.473", "H 0.245 -3.031 1.951", "H 2.002 -0.370 -0.964", "H -0.012 -2.575 -0.239", "H -1.556 0.130 -2.029", "H -1.556 1.573 -2.744"]}, "run_times": ["search by a learned potential (OrbMol-v2) plus a model of solvation (28 atoms): 627 s on 32 vCPUs (Intel Xeon).", "convergence of saddles, with the descents to their ends, by B3LYP-D4 in C-PCM water, in PySCF, 7 runs (28 atoms): 678 to 1,028 s each on 16 vCPUs (AMD EPYC, Intel Xeon).", "relaxation of the lowest candidates by B3LYP-D4 in C-PCM water, in PySCF, 8 runs (28 atoms): 316 to 869 s each on 16 vCPUs (AMD EPYC, Intel Xeon).", "search by a learned potential (OrbMol-v2) plus a model of solvation, 7 runs (13 to 28 atoms): 82 to 1,329 s each on 16 vCPUs (AMD EPYC).", "vibrations by B3LYP-D4 in C-PCM water, in PySCF, 8 runs (28 atoms): 752 to 1,326 s each on 32 vCPUs (AMD EPYC, Intel Xeon).", "def2-TZVPD single points in PySCF, in four functionals in SMD water, and in ωB97M-V also in C-PCM and a vacuum, 15 runs (28 atoms): 712 to 1,065 s each on 8 vCPUs (AMD EPYC, Intel Xeon).", "relaxation of the lowest candidates by B3LYP-D4 in C-PCM water, in PySCF, 2 runs (15 atoms): 186 to 209 s each on 8 vCPUs (AMD EPYC).", "vibrations by B3LYP-D4 in C-PCM water, in PySCF, 2 runs (15 atoms): 258 to 293 s each on 16 vCPUs (AMD EPYC).", "def2-TZVPD single points in PySCF, in four functionals in SMD water, and in ωB97M-V also in C-PCM and a vacuum, 6 runs (4 to 15 atoms): 22 to 371 s each on 4 vCPUs (AMD EPYC, Intel Xeon).", "relaxation of the lowest candidates by B3LYP-D4 in C-PCM water, in PySCF, 4 runs (4 to 13 atoms): 19 to 145 s each on 4 vCPUs (AMD EPYC).", "vibrations by B3LYP-D4 in C-PCM water, in PySCF, 4 runs (4 to 13 atoms): 13 to 184 s each on 4 vCPUs (AMD EPYC, Intel Xeon).", "search by a learned potential (OrbMol-v2) plus a model of solvation, 3 runs (4 to 10 atoms): 60 to 229 s each on 4 vCPUs (AMD EPYC)."]}